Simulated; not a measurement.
{"step": "ZrF4* + Al* → ZrF3* + AlF*", "face": "D0₂₃-ZrAl₃(110)", "about": "Part of a network of reactions for the thermal atomic layer deposition of ZrAl3 on itself. The slab was cut from the crystal at rev-vdW-DF2's lattice (a = 4.007, c = 17.296 Å), and is 8.6 Å thick, with its lowest 57% of atoms held and Al outermost. In rev-vdW-DF2 it had the lowest surface energy of 26 endings of 5 low-index faces that aren't polar, each in its smallest cell, at chemical potentials midway between those of the film's equilibria with its two neighbouring solids. In rev-vdW-DF2's tests of this slab with Cl, CO and an adatom, a finer k-mesh than the energies' moved an energy of adsorption by up to 0.03 eV (1.9%), a wider cell (where the site was the same) by 0.01 eV (0.7%), and more held layers by 0.05 eV (3.6%), where the percentages are of those energies' mean size. The film is taken to be this form of the crystal, though it may grow in another, or be amorphous.", "method": "Plane-wave PAW DFT in our DFT code. rev-vdW-DF2 made the structures and vibrations, from starts that learned potentials proposed, and r²SCAN+rVV10, optB88-vdW and RPBE are single points on those structures. optB88-vdW is close kin to rev-vdW-DF2, so their agreement shows little, and RPBE has no dispersion, so it binds large fragments too weakly. A star marks what is adsorbed. Each fragment is alone in its cell on a clean face, where a film that grows is crowded and rough. Energies are electronic, with no zero-point energy unless they say so. The slab is Al66Zr18, with its lowest 48 atoms held, in a cell of 1.47 nm² by 25 Å, with a dipole correction. Its k-mesh is 2×2 shifted for structures and 3×3 shifted for energies, which are extrapolated from a Gaussian smearing of 0.2 eV. Each energy had a search for lower electronic states. rev-vdW-DF2's also tested for a magnet, and the other methods have spin only where it found one. Wavenumbers are with the slab held still, so by the reduced mass the stretch of a bond to one of its atoms is too low, by up to about half where that atom is much the lighter. Reactants and products are each at their lowest found, and apart, from runs that aren't among those timed here. For a metal complex that any cycle doses, a whole silane, H2, O2, O3 and N2O, that is only among the forms in which it lands from the gas. Atoms count as bonded within 1.22 times the sum of their covalent radii plus 0.1 Å, and hollows of different stacking aren't told apart.", "search": "The learned potential PET-MAD began 18 scans and 40 guesses with the bonds half made, and refined the lowest, which it also tried at 24 other places. Another learned potential climbed from 32 copies of the lowest tops. DFT tried 4 of the lowest paths, and a lower one may exist. Moves between sites and conformers are taken to be faster than the step. One calculator jumped between all these structures, which is the likely cause of any warning on its trajectory's energy.", "known_errors": ["Against 15 barriers of small molecules on Ru, Rh, Ir and NiAl, derived from measurements (three are those of functionals that match molecular beams, one of them RPBE), the mean absolute error was 0.41 eV (46% of the mean size) in rev-vdW-DF2, 0.50 (55%) in r²SCAN+rVV10, 0.35 (39%) in optB88-vdW and 0.16 (18%) in RPBE. On average rev-vdW-DF2 put the 7 from the gas 0.56 eV (77%) too low, the 5 splittings on the surface 0.29 eV (31%) too low and the 3 recombinations 0.28 eV (22%) too high. In rev-vdW-DF2, 29 differences between them of over 0.2 eV (0.87 on average) were 58% off, and 86% had the right sign. So rev-vdW-DF2 missed our pass mark (0.2 eV and 25%, with differences under 50% off and 85% right in sign). RPBE met it. Trends between faces are barely tested. No measured case had a halogen, a precursor or a large ligand, or was on Mo or a silicide.", "In all 26 whole reactions that were checked against tabulated enthalpies (of metal halides, carbonyls and RuO₄), all four methods put the way from the gaseous precursor to the film too far uphill, by a mean 1.6 to 1.9 eV a molecule (47% to 57% of the mean size). Their spread doesn't show this error, and how it's shared among the steps is unknown.", "A random 162 steps were searched again on PET-MAD alone, about three times as hard and from another seed. In rev-vdW-DF2 its top was over 0.1 eV lower (about 14% of a typical barrier) in 24, and that much higher in 11. Only 10 of the lower ones were converged saddles that lead to the products, and those were at most 0.5 eV lower.", "As a test of the program alone, VASP made r²SCAN+rVV10 single points on the same structures for 1099 steps of smaller fragments without spin. Its barriers differed from our DFT code's by a mean 0.004 eV (0.6% of their mean size), and by at most 0.03."], "outcome": "The top is a saddle that was converged on DFT's forces, with a negative curvature along its mode. DFT relaxations from its two sides gave the structures before and after it. Those could stop at 0.05 eV/Å, so either may be a shelf and no true minimum. It's the highest point of a path of several stages, not all of which DFT followed.", "top_above_the_reactants_eV": {"rev-vdW-DF2": 1.27, "r²SCAN+rVV10": 1.37, "optB88-vdW": 1.26, "RPBE": 1.25, "range": "0.12 eV, 9% of their mean size (0.11 eV without RPBE)"}, "reaction_energy_eV": {"rev-vdW-DF2": 1.01, "r²SCAN+rVV10": 1.02, "optB88-vdW": 1.03, "RPBE": 0.69, "range": "0.34 eV, 36% of their mean size (0.02 eV without RPBE)", "signs": "agree"}, "rates": {"about": "By transition-state theory, at kT/h over the highest in free energy of the top and the two sides, with no tunnelling, diffusion or count of equivalent paths. Where two fragments meet, a constant is per site, and is to be multiplied by both coverages. The adsorbate's atoms vibrate harmonically on a rigid slab, with imaginary modes and those under 50 cm⁻¹ raised to that, which understates the entropy of what is loosely bound.", "°C": [200, 300, 400], "forward": {"rev-vdW-DF2_zero_point_change_to_the_top_eV": 0.0, "rev-vdW-DF2_prefactor_over_the_top_at_300_°C_per_s": "7.3e+12", "log10_rate_constant_per_s": {"rev-vdW-DF2": [-0.6, 1.7, 3.4], "r²SCAN+rVV10": [-1.7, 0.9, 2.7], "optB88-vdW": [-0.5, 1.8, 3.5], "RPBE": [-0.4, 1.9, 3.6], "range": [1.3, 1.0, 0.9], "range_without_RPBE": [1.2, 0.9, 0.8]}}, "backward": {"rev-vdW-DF2_zero_point_change_to_the_top_eV": 0.0, "rev-vdW-DF2_prefactor_over_the_top_at_300_°C_per_s": "3.2e+11", "log10_rate_constant_per_s": {"rev-vdW-DF2": [8.8, 9.3, 9.6], "r²SCAN+rVV10": [7.8, 8.5, 8.9], "optB88-vdW": [9.1, 9.5, 9.8], "RPBE": [5.6, 6.6, 7.3], "range": [3.5, 2.9, 2.5], "range_without_RPBE": [1.3, 1.0, 0.9]}}}, "in_rev-vdW-DF2": {"apart": {"ZrF4*": "Zr to 4 Al and 1 Zr; F to 1 Al (×4)", "Al*": "Al to 5 Al", "AlF*": "Al to 5 Al", "ZrF3*": "Zr to 5 Al; F to 1 Al (×2)"}, "along_the_path": {"before": {"eV_against_the_top_on_the_structures_mesh": -0.47, "parting_Zr1–F4_Å": 2.14, "forming_F4–Al6_Å": 1.89, "bonded": "Zr to 4 Al and 1 Zr; F to 1 Al (×3); Al to 3 Al and 1 Zr"}, "top": {"eV_against_the_top_on_the_structures_mesh": 0.0, "parting_Zr1–F4_Å": 3.41, "forming_F4–Al6_Å": 1.69, "bonded": "Zr to 4 Al and 1 Zr; F to 1 Al (×3); Al to 3 Al and 1 Zr"}, "after": {"eV_against_the_top_on_the_structures_mesh": -0.08, "parting_Zr1–F4_Å": 6.16, "forming_F4–Al6_Å": 1.67, "bonded": "Zr to 4 Al and 1 Zr; F to 1 Al (×3); Al to 4 Al and 1 Zr"}}, "at_the_top": {"bonds_to_the_slab_Å": {"Zr1–Zr(s)": [2.9], "Zr1–Al(s)": [2.96, 3.0, 3.02, 3.02], "F2–Al(s)": [1.91], "F3–Al(s)": [1.89], "F5–Al(s)": [1.89], "Al6–Al(s)": [2.57, 2.68, 2.77], "Al6–Zr(s)": [2.89]}, "own_bonds_Å": {"Zr1–F2": 2.11, "Zr1–F3": 2.15, "Zr1–F5": 2.1, "F4–Al6": 1.69}, "bader_charge_e": -1.59, "bader_charges_e": {"Zr1": 1.43, "F2": -0.87, "F3": -0.86, "F4": -0.9, "F5": -0.86, "Al6": 0.48}, "work_function_eV": {"clean": 4.21, "with_it": 4.36}, "d_band_centre_of_the_bonded_atoms_when_clean_eV": 1.24, "largest_move_of_a_slab_atom_Å": 0.27, "wavenumbers_cm-1": "49i 85 101 117 121 136 148 154 187 195 212 258 272 301 366 410 429 734", "structure_Å": "Zr1 0.00 0.00 1.39; F2 -2.09 0.04 1.69; F3 0.02 -2.11 1.83; F4 2.06 2.49 2.48; F5 2.03 -0.30 1.83; Al6 2.89 2.78 1.04; Zr(s) 0.07 -0.25 -1.50; Al(s) 2.60 -0.66 0.06; Al(s) 0.49 -2.69 0.10; Al(s) -2.58 0.31 -0.14; Al(s) -0.54 2.46 -0.18; Zr(s) 4.00 3.82 -1.42; Al(s) 1.99 1.78 -1.39; Al(s) 4.70 1.25 0.06; Al(s) 1.37 4.51 -0.34"}}, "run_times": ["a search for a fragment's poses with the learned potential PET-MAD (89 atoms): 820 s on 16 vCPUs (AMD EPYC).", "a search for a step's saddles with the learned potential PET-MAD (90 atoms): 2,311 s on 16 vCPUs (Intel Xeon).", "rev-vdW-DF2 search for a saddle and its ends in our DFT code, with the learned potential PET-MAD choosing the steps, 2 runs (90 atoms): 427 to 2,071 s each on 16 vCPUs (AMD EPYC, Intel Xeon).", "rev-vdW-DF2 relaxation of a slab in our DFT code (84 atoms): 34 s on 16 vCPUs (Intel Xeon).", "rev-vdW-DF2 single point on a slab in our DFT code, with a search for lower electronic states, 3 runs (84 to 90 atoms): 63 to 272 s each on 16 vCPUs (AMD EPYC, Intel Xeon).", "r²SCAN+rVV10 single point on a slab in our DFT code, with a search for lower electronic states, 2 runs (84 to 90 atoms): 99 to 123 s each on 16 vCPUs (AMD EPYC).", "optB88-vdW single point on a slab in our DFT code, with a search for lower electronic states, 2 runs (84 to 90 atoms): 56 to 72 s each on 16 vCPUs (AMD EPYC, Intel Xeon).", "RPBE single point on a slab in our DFT code, with a search for lower electronic states, 2 runs (84 to 90 atoms): 31 to 68 s each on 16 vCPUs (AMD EPYC, Intel Xeon).", "searches for saddles and their ends with a learned potential, and not DFT (90 atoms): 19 s on one shared H100.", "rev-vdW-DF2 force constants of an adsorbate by finite differences in our DFT code (90 atoms): 315 s on 16 vCPUs (AMD EPYC)."]}